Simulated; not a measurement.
{"formula": "Sr2Cu2Cl7", "space_group": "C2/m", "property": "magnetic ground state among collinear orders", "method": {"name": "r²SCAN+rVV10", "program": "dft", "known_error": "On insulators without a U in our tests, it told rightly whether a magnet has a net moment or is an antiferromagnet in 124 of 135, missed measured ordered moments by 0.4 μB on average, and gave an order to 9 of 22 that really have none. Its competing phases and elements may have used any of our builds. Put on one zero, their energies agreed within 0.13 meV per atom in nine of ten, but about one magnetic run in fifty ended in another state."}, "notes": ["The moments are spins alone, and a site's is that within a sphere whose radius is about 0.4 of its atom's shortest bond.", "A label such as Cl1 counts that element's sites, in the structure's order.", "r²SCAN binds monovalent Cu in halides too weakly against divalent Cu and the metal, by 0.3 to 0.5 eV for each Cu atom in our tests against measurement. So it makes the real CuCl, CuBr and CuI unstable, and halides with less Cu too stable.", "Without a U, the gap in r²SCAN+rVV10 of a compound with moments on an open d shell can be several times too narrow."], "caution": "Some of these results are doubtful; see the notes after them.", "values": {"magnetic_order": "ferromagnetic", "kind_of_order_is_decided_in_this_method": false, "net_moment_μB_per_formula_unit": 1.0, "magnetisation_T": 0.037, "site_moments_μB": {"Cu": 0.36, "Cl1": 0.1}, "list_of_orders": [{"order": "spins opposed in none of the Cu–Cu pairs at 4.50 Å, all at 4.66 Å, half at 5.68 Å and none at 6.34 Å", "energy_meV_per_magnetic_atom": -0.2}, {"order": "spins opposed in none of the Cu–Cu pairs at 4.50 Å, all at 4.66 Å, half at 5.68 Å and all at 6.34 Å", "energy_meV_per_magnetic_atom": -0.2}, {"order": "spins opposed in none of the Cu–Cu pairs at 4.50 Å, none at 4.66 Å, all at 5.68 Å and all at 6.34 Å", "energy_meV_per_magnetic_atom": 0.0}, {"order": "parallel spins", "energy_meV_per_magnetic_atom": 0}, {"order": "spins opposed in all of the Cu–Cu pairs at 4.50 Å, none at 4.66 Å, half at 5.68 Å and none at 6.34 Å (0.3 μB on Cu)", "energy_meV_per_magnetic_atom": 105}]}, "structure": {"cell": {"a": 8.964, "b": 11.209, "c": 6.339, "beta": 98.04}, "sites": [["Sr", "4g", 0, 0.2951, 0], ["Cu", "4i", 0.2382, 0, 0.4266], ["Cl", "2c", 0, 0, 0.5], ["Cl", "4i", 0.3935, 0, 0.7447], ["Cl", "8j", 0.2513, 0.1746, 0.2447]], "relaxed_in": "r²SCAN+rVV10", "starting_structure": "a calculated one from the Alexandria database"}, "ground_state": {"method": "r²SCAN+rVV10", "program": "dft", "energy_above_hull_meV_per_atom": 105}, "notes_on_the_results": {"notes": ["By their coarse meshes of k-points, the list's energies can be several meV off.", "The magnetic order is undecided, since the lowest states are too close to rank with confidence. One of them has opposed spins and no net moment, and the values are for another. The pairs that Cl bridges at over 140° are Cu–Cl–Cu at 4.50 Å (180°).", "No state is clearly lower than this one, of those found from 14 collinear starts. The list's distances and energies, per Cu, are from rougher runs with fewer k-points, on the structure relaxed from parallel spins. With the full k-points, and relaxed only where that promised a gain, the best other state lies 0.3 meV per Cu lower. That is so slight that parallel spins are shown by convention. The gap depends on the order: in r²SCAN+rVV10 and on the same k-points, another state, with opposed spins and no net moment, has a gap that is 0.15 eV wider. The list leaves out further states, from +0.2 up. In the list, the state at +105 is a metal."]}}